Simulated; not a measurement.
{"formula": "AgScTe2", "space_group": "R-3m", "property": "Bader charges", "method": {"name": "r²SCAN+rVV10, with Bader's analysis of the density", "program": "our DFT code", "known_error": "In our tests on over 100 crystals, our DFT code's and VASP's mean charges of an element differed by 0.01 e in the median, and by about 0.3 e at most, in perchlorates, where our DFT code's match a calculation with all the electrons."}, "notes": ["A Bader charge is not an oxidation state: in a salt it's usually smaller, and in an alloy it also counts how the atoms share the space.", "Our own script averages the atoms' charges, and gives any maximum of the density on a bond between two like atoms of a non-metal or metalloid to those atoms.", "The values leave out spin–orbit coupling.", "The remaining notes are on the crystal's structure and ground state.", "r²SCAN+rVV10 puts Cu's and Ag's filled d levels too high, so such a compound's gap is typically 0.6 to 1.1 eV too narrow, and can close.", "With spin–orbit coupling a gap in r²SCAN+rVV10 is usually too narrow, so it needn't be nearer the real one than the gap without."], "caution": "The crystal's structure or ground state is in some doubt; see the notes after the results.", "structure": {"cell": {"a": 4.188, "c": 20.862}, "sites": [["Ag", "3a", 0, 0, 0], ["Sc", "3b", 0, 0, 0.5], ["Te", "6c", 0, 0, 0.2471]], "relaxed_in": "r²SCAN+rVV10", "starting_structure": "a calculated one from the Alexandria database"}, "values": {"mean_charges_e": {"Ag": 0.32, "Sc": 1.69, "Te": -1.0}, "mean_basin_volumes_Å3": {"Ag": 20.3, "Sc": 12.0, "Te": 36.6}}, "ground_state": {"method": "r²SCAN+rVV10", "program": "our DFT code", "energy_above_hull_meV_per_atom": 62, "magnetic_order": "none"}, "notes_on_the_results": {"notes": ["The remaining notes are on the crystal's structure and ground state.", "Another structure of this formula, one built by analogy with a form of AgScSe₂, in space group P-3m1, lies 58 meV per atom below the crystal."]}, "run_times": {"this_property": ["Our DFT code, r²SCAN+rVV10 single point with Bader charges (4 atoms, 392 k-points): 14 s on 4 vCPUs (Intel Xeon)."]}}